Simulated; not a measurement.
{"formula": "ScTiCoRu", "space_group": "F-43m", "property": "magnetic moments under pressure", "method": {"name": "r²SCAN, from cells of slightly less and more volume with the shape and atoms relaxed, at 0 K", "program": "dft", "known_error": "In our tests of r²SCAN on three strongly magnetic metals, the net moment's fall with pressure was within 12% of the measured one in two of them, but three times too small in YFe₂, and in 29 crystals whose d ln m/d ln V was 1 or more, another meta-GGA found no magnetic order in half, and typically differed by a factor of two in the rest."}, "notes": ["The remaining notes are on the crystal's structure and ground state.", "r²SCAN puts the magnetic metals Cr, Fe and Co too low in energy beside many of their compounds, so one that has been made can seem unstable, most of all where that element is among its competing phases.", "r²SCAN can give a metal moments that are too large, or that the real one lacks, and can choose the wrong order."], "values": {"log_moment_slope_with_log_volume": 2.29, "hydrostatic_bulk_modulus_GPa": 158}, "structure": {"cell": {"a": 6.186}, "sites": [["Sc", "4a", 0, 0, 0], ["Ti", "4b", 0.5, 0.5, 0.5], ["Co", "4c", 0.25, 0.25, 0.25], ["Ru", "4d", 0.75, 0.75, 0.75]], "relaxed_in": "r²SCAN", "starting_structure": "a calculated one from the Alexandria database"}, "ground_state": {"method": "r²SCAN", "program": "dft", "energy_above_hull_meV_per_atom": 48, "magnetic_order": "antiferromagnetic"}, "notes_on_the_results": {"notes": ["With 2% less and more volume (steps of 0.02 in ln V), and the shape and atoms relaxed, in the same magnetic order, the pressure changes by +3.29 and −3.02 GPa, which is a bulk modulus of 158 GPa.", "The integral of the spin density's size, which is 0.44 μB per atom, changes by −4.66% when squeezed and by +4.50% when stretched, so d ln m/d ln V is 2.29."]}, "run_times": {"this_property": ["r²SCAN relaxation in a fixed cell, 5 runs (8 atoms, 720 k-points, spin-polarised, 1 step): 22 to 28 s each on 16 vCPUs (Intel Xeon), summing to 2.1 min."]}}